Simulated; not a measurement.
{"formula": "SbAs3Se6", "space_group": "P2_1/m", "property": "point defect", "of": {"defect": "Er on Sb's site"}, "method": {"name": "HSE06 supercell at one k-point, with the atoms held where r²SCAN+rVV10 left them after a search in PBEsol, and corrected for its size, with the 4f electrons of Er held in the core, as many as Er³⁺ has", "program": "VASP 6.6.1, with our DFT code for the band gap and the permittivities, and pydefect 0.10.1 for the correction", "known_error": "This sort of defect wasn't checked systematically, but donors' levels deeper than 0.1 eV were 0.3 eV from measured ones on average, and anion vacancies' 0.5 eV; any level at which the 4f shell of Er gains or loses an electron is missing, and so is any charge that needs one."}, "notes": ["Charges from +2 to −2 were calculated, in a supercell of 60 atoms whose images lie 11.4 Å apart. There, at one mean-value k-point, away from Γ, VASP relaxed 14 defect structures with PBEsol, and then, with r²SCAN+rVV10, the best at each charge that the defect held. A relaxation stops, often at its first step in the second functional, once it is predicted to gain under 4 meV more in the first or 8 meV in the second, and that gain is counted. One that runs out of steps may have up to 50 meV left. The size correction (after Kumagai and Oba) uses a static permittivity of 16 to 118 by axis.", "An electron that might trap itself beside it wasn't sought. This Er has no valence electron left to give once the defect's charge is 0, so at +2 the further holes are on the host's atoms, some of which may have formed a new bond. Only the nearest neighbours are listed, so longer bonds may be left out.", "The remaining notes are on the crystal's structure and ground state.", "Without spin–orbit coupling, a narrow gap in r²SCAN+rVV10 of a compound of Sb, Te, Hg or Tl can be too wide as well as too narrow."], "caution": "Some of these results are doubtful; see the notes after them.", "structure": {"cell": {"a": 11.642, "b": 3.809, "c": 12.126, "beta": 107.32}, "sites": [["Sb", "2e", 0.1679, 0.25, 0.4781], ["As", "2e", 0.3645, 0.25, 0.947], ["As", "2e", 0.5882, 0.25, 0.6299], ["As", "2e", 0.9143, 0.25, 0.1488], ["Se", "2e", 0.14, 0.25, 0.9928], ["Se", "2e", 0.2532, 0.25, 0.2959], ["Se", "2e", 0.5602, 0.25, 0.8944], ["Se", "2e", 0.6041, 0.25, 0.437], ["Se", "2e", 0.7385, 0.25, 0.2149], ["Se", "2e", 0.984, 0.25, 0.6312]], "relaxed_in": "r²SCAN+rVV10", "starting_structure": "a calculated one from the Alexandria database"}, "values": {"host_band_gap_eV": 0.94, "stable_charges": [2, 0], "transition_levels": [{"charges": "+2/0", "above_valence_band_eV": 0.24, "below_conduction_band_eV": 0.71}]}, "ground_state": {"method": "r²SCAN+rVV10", "program": "our DFT code", "energy_above_hull_meV_per_atom": 27, "magnetic_order": "none"}, "notes_on_the_results": {"notes": ["VASP then ran HSE06 on two of the defect's structures and on the perfect cell, with the atoms held. Those are the states that were stable in r²SCAN or might become so, and the hybrid hasn't tested any other charge. The valence-band top is the perfect cell's highest level, moved by r²SCAN's step from its k-point to the true top, and the gap of 0.9 eV is HSE06's by our DFT code. These values leave out spin–orbit coupling, which narrows the ground state's gap by 0.02 eV.", "As the Fermi level rises through the gap, the defect's charge goes from +2 to 0. (+2/0) lies 0.24 eV above the valence-band top and 0.71 eV below the conduction-band bottom. It takes more than one electron at once (negative U), and there the charge +1 lies at most 0.24 eV higher (as 0 with a free hole). No negative state was found to be stable in the gap.", "Counting from the valence-band top, the study from r²SCAN+rVV10's energies, in the same gap, has (+2/0) at 0.11 eV.", "At a charge of 0, it has 8 Se at 2.88 to 3.30 Å, where Sb had 6 Se at 2.67 to 3.22 Å, and lies 0.7 Å off the site. At a charge of +2, it has 8 Se at 2.85 to 3.08 Å, where Sb had 6 Se at 2.67 to 3.22 Å, and lies 0.9 Å off the site, and one Se atom has moved 0.8 Å off its site.", "The 4f electrons of Er are held in the core, so any band edge, level or trapping that they would bring is left out. That near the valence-band top, and at so high a charge, (+2/0) may not lie in the gap at all, given the error of the correction for the cell's size."]}, "run_times": {"this_property": ["Our DFT code, r²SCAN single point (20 atoms, 18 k-points): 13 s on 4 vCPUs (AMD EPYC).", "Our DFT code, r²SCAN single point (20 atoms, 72 k-points): 13 s on 16 vCPUs (AMD EPYC).", "Our DFT code, r²SCAN single point with band energies, 3 runs (20 atoms, 48 k-points): from 11 s (bands at 24 k-points) to 31 s (bands at 92 k-points) on 16 vCPUs (AMD EPYC), summing to 55 s.", "Our DFT code, r²SCAN single point with band energies (20 atoms, 42 k-points, bands at 4 k-points): 30 s on 4 vCPUs (AMD EPYC).", "Our DFT code, HSE06 single point with band energies (20 atoms, 36 k-points, bands at 5 k-points): 81 min on 32 vCPUs (AMD EPYC).", "Our DFT code, r²SCAN DFPT Γ-point phonons, permittivity and Born charges with their ground state (20 atoms, 72 k-points, further k-points of its own for the field's response): 9.3 min on 16 vCPUs (AMD EPYC).", "Our DFT code, r²SCAN DFPT Γ-point phonons with their ground state (20 atoms, 320 k-points): 11 min on 16 vCPUs (AMD EPYC).", "pydefect, finite-size charge corrections, 15 runs: 2 to 4 s each on 4 vCPUs, summing to 34 s.", "Its runs, timed or not, include those on the perfect crystal, and the semilocal search for the defect's structures."]}}